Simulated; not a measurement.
{"formula": "NH4BeF3", "space_group": "P2_1/c", "property": "lattice thermal conductivity", "of": {"temperature_K": 600}, "method": {"name": "the phonons' Boltzmann equation by relaxation times, with three-phonon and isotope scattering, and wave-like tunnelling between branches, on forces from r²SCAN+rVV10", "program": "The DFT code and phono3py 4.13, with our own scripts for the force constants", "known_error": "In our tests near 300 K, some in PBEsol, crystals that were too anharmonic for this method or had imaginary modes came out at 0.3 to 4 times the measured value."}, "notes": ["Hydrogen's zero-point motion is large, and its effect on the force constants is left out. An element's sites are numbered in the order in which the structure lists them.", "Wavevectors q are in the reciprocal axes of the conventional cell.", "The remaining notes are on the crystal's structure and ground state.", "The gap in r²SCAN+rVV10 is typically 20 to 30% too narrow, by our tests."], "caution": "Some of these results are doubtful; see the notes after them.", "values": {"conductivity_W_per_m_K": null}, "structure": {"cell": {"a": 5.699, "b": 4.561, "c": 13.392, "beta": 114.58}, "sites": [["N", "4e", 0.1692, 0.2243, 0.3993], ["H", "4e", 0.0571, 0.0397, 0.3885], ["H", "4e", 0.0606, 0.0874, 0.8867], ["H", "4e", 0.2574, 0.2183, 0.347], ["H", "4e", 0.3141, 0.2279, 0.4782], ["Be", "4e", 0.4162, 0.1569, 0.1787], ["F", "4e", 0.1277, 0.2213, 0.1298], ["F", "4e", 0.4507, 0.738, 0.3934], ["F", "4e", 0.4539, 0.6848, 0.7056]], "relaxed_in": "r²SCAN+rVV10", "starting_structure": "a measured one from the Crystallography Open Database"}, "ground_state": {"method": "r²SCAN+rVV10", "program": "dft", "energy_above_hull_meV_per_atom": 0, "magnetic_order": "none"}, "notes_on_the_results": {"notes": ["The conductivity isn't settled, since the fitted force constants give imaginary phonons, among them one of 23i cm⁻¹ at q = (1/2, 0, 0) (in the Brillouin zone of P2_1/c), with 78% of its kinetic energy on F (35% on F3 and 24% on F2) and 14% on N, so the crystal may be unstable at 0 K in this method, though the error from the fit or the k-points can be as large in a soft mode.", "With the imaginary modes simply left out, phono3py gives 2.1 W/(m K) at 600 K, as a mean over directions, with principal values from 1.7 to 2.6. That is by relaxation times and tunnelling, and without four-phonon scattering. It may be far off, and counts as no value. In our test in DFT, five real crystals with modes of up to 110i cm⁻¹ came out at 0.3 to 1.9 times their measured conductivities.", "Its harmonic spectrum, by frozen waves, leaves it unsettled whether any mode is imaginary. The lowest came out at 15i cm⁻¹ at q = (1/2, 0, 0).", "The remaining notes are on the crystal's structure and ground state.", "Its volume ends 7% smaller than in the measured structure from which it began. The calculation leaves out thermal and zero-point expansion.", "The crystal's relaxation began in space group Pc with 36 atoms in the primitive cell, and ended within 0.03 Å of the higher symmetry of space group P2_1/c."]}, "run_times": {"this_property": ["Drawing of randomly displaced supercells: 5 s on 4 vCPUs (Intel Xeon).", "r²SCAN+rVV10 single point, 74 runs: from 5 s (144 atoms, 2 k-points) to 20 s (180 atoms, 6 k-points) on 16 vCPUs, summing to 12 min.", "r²SCAN DFPT permittivity and Born charges with their ground state (36 atoms, 32 k-points, further k-points of its own for the field's response): 16 s on 16 vCPUs (AMD EPYC).", "phono3py, harmonic phonons, after a fit of force constants to given forces (36 atoms, 147 q-points): 8.5 min on 16 vCPUs (AMD EPYC).", "phono3py, phonon Boltzmann transport by relaxation times with three-phonon scattering, after a fit of force constants to given forces (36 atoms, 147 q-points): 11 min on 16 vCPUs (AMD EPYC).", "Together these used 8.6 vCPU-hours."]}}